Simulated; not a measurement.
{"title": "HCl replacing OH on (*O)₃Ti(OH), on α-cristobalite SiO₂(101) with 4.9 single silanols per nm²", "sort": "exchange of an end group", "process": "chemical etching, by neutral molecules or atoms in a vacuum, with no ions, light or solvent", "equation": "(*O)₃Ti(OH) + HCl(g) → (*O)₃TiCl + H₂O(g)", "notation": "A star marks an atom that is bound to the rest of the solid, a dot a dangling bond, and (g) one molecule or atom in the gas.", "surface": "α-cristobalite SiO₂(101) with 4.9 single silanols per nm². Ti took the place of the reacting Si atom.", "molecules": ["HCl, hydrogen chloride"], "series": [{"series": "A molecule breaks one of a surface atom's bonds (the proton's relay: none; the surface: α-cristobalite SiO₂(101) with 4.9 single silanols per nm²; the site: 1; the bond: to OH; the atom's end groups: (OH); the atom's bonds to the solid: 3; the reacting element: Ti)", "what_changes": "the etchant", "here": "HCl"}, {"series": "A molecule breaks one of a surface atom's bonds (the etchant: HCl; the proton's relay: none; the surface: α-cristobalite SiO₂(101) with 4.9 single silanols per nm²; the site: 1; the bond: to OH; the atom's end groups: (OH); the atom's bonds to the solid: 3)", "what_changes": "the reacting element", "here": "Ti"}], "method": {"slab": "The slab was cut from the bulk crystal, with two sheets of tetrahedra. Its lowest layers are held at the bulk's places, and their cut bonds are capped with H. Its top was annealed with the learned potential PET-MAD-S 1.6, and r²SCAN+rVV10 then chose among several forms. For this record DFT relaxed all but the 40 held atoms of the slab's 112 (TiSi₃₁H₁₆O₆₄), in a periodic cell of 12.86 by 12.86 Å at 99° (1.63 nm²) that is 25 Å high. The cell's sides and the held atoms' places were set beforehand, with our DFT code, another plane-wave PAW code.", "dft": "Plane-wave PAW DFT in VASP 6.6.1, with a cutoff of 500 eV, the Γ point alone, Gaussian smearing of 0.01 eV and a dipole correction. Each gas is one molecule in a box, at the same cutoff. The PAW datasets are VASP's Cl_h, H_GW, O_GW_new, Si and Ti_sv_GW, whose projectors are applied in real space on slabs. Structures were converged on r²SCAN+rVV10's own forces, to 0.03 eV/Å unless a doubt says otherwise, by our optimiser, in which a learned potential only chooses the next point. Each energy is then a single point from a fresh start, with its total moment held at a whole number. Where a closed shell on a slab had orbitals that polarise easily, or a narrow gap, a start with opposed moments was tried too, and a triplet if that won, if the gap was narrow or, in r²SCAN+rVV10, if one atom had filled and empty levels close together. A molecule with a small gap was tried at other total moments. Other methods began from r²SCAN+rVV10's moments, and on a slab kept an open shell's total. The lowest state is given, and that search can miss a lower one. The values in HSE06-D3(BJ), rev-vdW-DF2 and RPBE are such single points on r²SCAN+rVV10's structures, and not those methods' own minima or saddles. RPBE has no dispersion term, so can put a state that dispersion binds, as it does a large adsorbed molecule, far too high. Short launches in RPBE start each run, seed its spins, and print the charges of r²SCAN+rVV10's orbitals, which they then hold still. Their energies and forces, of which VASP can warn, aren't used. HSE06's exact exchange is on VASP's coarser grid (PRECFOCK = Fast), which by an estimate puts about 1% of such cases off by 0.02 to 0.05 eV, or over 10% of a small value.", "search": "Paths were searched with the potential PET-MAD (PET-MAD-S 1.6, learned from r²SCAN without spin), with D3(BJ) added. From 1 choice of reacting atoms it relaxed 156 poses with the bonds half made, tried to climb from 6 of them to saddles, and drove the bonds from 16 other starts, and found 16 paths, repeats included. 4 of the lowest paths were then tried in DFT. The record gives one that runs downhill from the gas if there is one, and otherwise the lowest, preferring those without side reactions. Each saddle has a negative curvature in DFT, and was followed down on both sides. A lower path, or another reaction altogether, may exist. Any barrier between the gas and the path's start wasn't searched for in DFT. Beside those counts, a second search from 22 new starts, with another learned potential, offered DFT two further paths. The lowest product was also sought by a second search, from new starts. Adsorbed forms were then sought again, by 266 relaxations on PET-MAD, this time also keeping those in which a proton passes to a base. DFT relaxed 1 of the new forms, which gave the adsorbed complex. That further search for adsorbed forms also began on O atoms within 5.8 Å of the reacting atom, as it did in only a few like steps.", "clusters": "A value “on a cluster” is the slab's in HSE06-D3(BJ), plus the named method's less HSE06-D3(BJ)'s on H5ClO4Ti, which is cut from each structure around the reacting atoms, with H on its 3 cut bonds. A gas is its own cluster. Those runs are PySCF's, all-electron and scalar-relativistic (X2C), with density fitting and no counterpoise correction. The functionals are in x2c-TZVPPall with added diffuse functions, and the VV10 and rVV10 terms are evaluated on densities that were converged without them. CCSD(T) is on restricted Hartree–Fock orbitals in x2c-TZVPPall, with a frozen core, and without the empty natural orbitals that MP2 and HSE06 hardly fill. MP2 adds those orbitals and the step to x2c-QZVPPall with diffuse functions, without extrapolating. Whatever the cluster leaves out, such as most of a molecule's binding by dispersion, stays the hybrid's. As a test of the cut, the change from r²SCAN+rVV10 to HSE06-D3(BJ) in the reaction energy differs by 0.05 eV between cluster and slab, or 20% of that value. In six steps of deposition, ωB97M-V's values on a cluster lay a mean 0.07 eV (6%) from its values on the whole slab in our DFT code, mostly binding more, and 0.19 eV (25%) for one adsorption.", "zero_point_terms": "They are harmonic, from the vibrations of 8 atoms at and around the reacting bonds, with all the others held. DFT's are from central differences of 0.03 Å, which soften the turning of an X–H, so that a free H₂'s or HF's reads up to about 200i cm⁻¹. "}, "known_errors": ["Where 17 saddles from the same search were set against experiments, mostly for small molecules on silicon and metals, r²SCAN+rVV10's energy from the gas was off by 0.38 eV on average (70% of their mean size), and too low in 16. Against seven measured activation energies of eliminations from silanes, halodisilanes and germanes in the gas, r²SCAN+rVV10 with zero-point terms was off by 0.18 eV on average (8%), and missed our mark on the changes between like reactions (0.28 eV off, or about 100% of their mean size). On those molecules ωB97M-V (7%) and CCSD(T) (5%) met our marks. The highest step of one atom's removal didn't predict the measured activation energies of eight whole etches of Si and SiO₂, and missed our mark. Three of those, all by halogens or their atoms, had a stage for which no path to a stable product was found, and the other five were off by 0.8 eV on average (about 80%). These checks, and any counts of repeated searches, are from calculations in our DFT code, another code. The quickest 26 of 28 steps that were searched afresh in both codes had the same sort of outcome, though in one a search found only a part of the path. Their r²SCAN+rVV10 barriers and other energies differed by a mean 0.018 eV (under 2%), and by at most 0.05 eV but for two reaction energies (0.13 and 0.28 eV), whose searches probably found different products. The other 2 weren't compared.", "In a random 44 steps with a whole barrier, a harder search from another seed moved that by a mean 0.04 eV (3%), and lowered no highest saddle by over 0.05 eV, but in two it found only a barrier 0.3 or 0.5 eV (5 or 48%) higher. Of eight with a partial or stray path, it lowered one by 1.05 eV (75% of those barriers' mean). Of 11 with no barrier, it gave a saddle in one. ", "Energies are electronic ones, extrapolated to no smearing, with no zero-point, thermal or entropy terms and no spin–orbit coupling. They hold for this slab and coverage, and the slab's size wasn't varied for this case.", "A lower adsorbed form may still lie nearby. "], "doubts": ["Some of these results are doubtful; see the notes after them."], "reacting_bonds": {"mechanism_searched": "The reacting Ti atom gains Cl, and the O atom from which it parts gains H.", "site_and_mechanism": "directly", "bonds_to_form": ["Ti81–Cl113", "O105–H114"], "bonds_to_break": ["Cl113–H114", "Ti81–O105"]}, "outcome": "One saddle was found on the path. The step's largest rise is from the path's start to the products apart.", "values": [{"quantity": "barrier, for a later part of the step", "definition": "The energy of the saddle less that of the path's start.", "eV": {"r²SCAN+rVV10": 0.29, "CCSD(T) on a cluster": 0.3, "HSE06-D3(BJ)": 0.24, "rev-vdW-DF2": 0.26, "RPBE": 0.16, "ωB97M-V on a cluster": 0.28}, "agreement": "The slab's 3 methods with dispersion span 0.05 eV, or 17% of r²SCAN+rVV10's value.", "zero_point_term_to_add_eV": {"r²SCAN+rVV10": -0.02}}, {"quantity": "saddle's energy from the gas, for a later part of the step", "definition": "The energy of the saddle less that of the reactants apart. It's negative where the saddle lies below the gas's level.", "eV": {"r²SCAN+rVV10": -0.63, "CCSD(T) on a cluster": -0.59, "HSE06-D3(BJ)": -0.64, "rev-vdW-DF2": -0.54, "RPBE": -0.24, "ωB97M-V on a cluster": -0.58}, "agreement": "The slab's 3 methods with dispersion agree on the sign, and span 0.10 eV, or 16% of r²SCAN+rVV10's value. RPBE, without dispersion, has the same sign as r²SCAN+rVV10.", "zero_point_term_to_add_eV": {"r²SCAN+rVV10": 0.16}}, {"quantity": "reverse barrier, for a part of the step", "definition": "The energy of the saddle less that of the path's end.", "eV": {"r²SCAN+rVV10": 0.25, "CCSD(T) on a cluster": 0.27, "HSE06-D3(BJ)": 0.27, "rev-vdW-DF2": 0.27, "RPBE": 0.36, "ωB97M-V on a cluster": 0.26}, "agreement": "The slab's 3 methods with dispersion span 0.02 eV, or 8% of r²SCAN+rVV10's value.", "zero_point_term_to_add_eV": {"r²SCAN+rVV10": 0.01}}, {"quantity": "largest rise", "definition": "Each method's own largest rise from one state to a later one, between the reactants and the products, among the states that it calculated. In r²SCAN+rVV10 it's from the path's start to the products apart.", "eV": {"r²SCAN+rVV10": 0.67, "CCSD(T) on a cluster": 0.61, "HSE06-D3(BJ)": 0.59, "rev-vdW-DF2": 0.58, "RPBE": 0.3, "ωB97M-V on a cluster": 0.61}, "agreement": "The slab's 3 methods with dispersion span 0.09 eV, or 13% of r²SCAN+rVV10's value.", "zero_point_term_to_add_eV": {"r²SCAN+rVV10": -0.12}}, {"quantity": "adsorption energy", "definition": "The energy of the adsorbed complex less that of the reactants apart. It's negative where the gas binds, before it reacts. Only places near the reacting sites were searched.", "eV": {"r²SCAN+rVV10": -0.47, "CCSD(T) on a cluster": -0.49, "HSE06-D3(BJ)": -0.49, "rev-vdW-DF2": -0.44, "RPBE": -0.17, "ωB97M-V on a cluster": -0.48}, "agreement": "The slab's 3 methods with dispersion agree on the sign, and span 0.05 eV, or 11% of r²SCAN+rVV10's value. RPBE, without dispersion, has the same sign as r²SCAN+rVV10.", "zero_point_term_to_add_eV": {"r²SCAN+rVV10": 0.04}}, {"quantity": "reaction energy", "definition": "The energy of the products apart less that of the reactants apart. It's negative where the step releases energy. The surface after was relaxed from this path's end, and may not be in its lowest form.", "eV": {"r²SCAN+rVV10": -0.25, "CCSD(T) on a cluster": -0.28, "HSE06-D3(BJ)": -0.32, "rev-vdW-DF2": -0.23, "RPBE": -0.3, "ωB97M-V on a cluster": -0.26}, "agreement": "The slab's 3 methods with dispersion agree on the sign, and span 0.09 eV, or 36% of r²SCAN+rVV10's value. RPBE, without dispersion, has the same sign as r²SCAN+rVV10.", "zero_point_term_to_add_eV": {"r²SCAN+rVV10": 0.06}}, {"quantity": "reaction energy before anything leaves", "definition": "The energy of the path's end less that of the reactants apart.", "eV": {"r²SCAN+rVV10": -0.88, "CCSD(T) on a cluster": -0.86, "HSE06-D3(BJ)": -0.91, "rev-vdW-DF2": -0.81, "RPBE": -0.6, "ωB97M-V on a cluster": -0.84}, "agreement": "The slab's 3 methods with dispersion agree on the sign, and span 0.10 eV, or 11% of r²SCAN+rVV10's value. RPBE, without dispersion, has the same sign as r²SCAN+rVV10.", "zero_point_term_to_add_eV": {"r²SCAN+rVV10": 0.15}}, {"quantity": "desorption energy of what leaves", "definition": "The energy of the products apart less that of the path's end. It includes the surface's relaxation afterwards, and no barrier to it was searched for.", "eV": {"r²SCAN+rVV10": 0.63, "CCSD(T) on a cluster": 0.58, "HSE06-D3(BJ)": 0.59, "rev-vdW-DF2": 0.58, "RPBE": 0.3, "ωB97M-V on a cluster": 0.59}, "agreement": "The slab's 3 methods with dispersion agree on the sign, and span 0.05 eV, or 8% of r²SCAN+rVV10's value. RPBE, without dispersion, has the same sign as r²SCAN+rVV10.", "zero_point_term_to_add_eV": {"r²SCAN+rVV10": -0.09}}], "notes": ["A separate search over sites and conformers found no product of this equation alone that lies more than 0.05 eV below this path's.", "No rate is given, since the barrier or the vibrations that were calculated don't support one."], "states": {"about": "All of these are r²SCAN+rVV10's, unless a key names another method. An atom's number is its place in the cell, and a bonded neighbour is any atom within about 1.3 times the sum of the covalent radii, which at a saddle can be a mere contact. Energies count from the surface before the step, with any arriving gas far away. An imaginary wavenumber is from DFT's curvature along a direction that the optimiser's model gave, so its size is roughly a lower limit. Stiff vibrations are the harmonic ones above 1300 cm⁻¹, of the atoms around the reacting bonds alone. A slab's gap and edges are those of the whole thin slab at its k-points, surface states and underside included, so they aren't the material's own. Where a molecule has no bound empty level, its LUMO is a state of its box. The dipole is the whole cell's, and is positive where its positive end is on top. Bader's charges are from VASP's smooth valence density, in basins that critic2 found, and in tests lay up to 0.23 e from those of our DFT code (about 6% of Si's, and 10% of H's). ", "in_order": [{"state": "the surface before the step", "is": "a minimum", "lengths_Å": {"Ti81–O105": 1.82}, "stiff_vibrations_per_cm": [3653], "bonded_neighbours_Å": {"Ti81": "O57 1.79, O78 1.81, O105 1.82, O85 1.82", "O105": "H109 0.97, Ti81 1.82"}, "bader_charges_e": {"Ti81": 2.29, "O105": -1.24}, "gap_eV": {"r²SCAN+rVV10": 4.99, "HSE06-D3(BJ)": 6.4}, "band_edges_from_the_vacuum_eV": {"r²SCAN+rVV10": {"highest_filled": -8.31, "lowest_empty": -3.31}, "HSE06-D3(BJ)": {"highest_filled": -9.17, "lowest_empty": -2.77}}, "dipole_e_Å": -0.1}, {"state": "the arriving gas", "is": "a molecule of HCl", "lengths_Å": {"Cl113–H114": 1.28}, "stiff_vibrations_per_cm": [2979], "bonded_neighbours_Å": {"Cl113": "H114 1.28", "H114": "Cl113 1.28"}, "bader_charges_e": {"Cl113": -0.3, "H114": 0.3}, "homo_lumo_gap_eV": {"r²SCAN+rVV10": 7.79, "HSE06-D3(BJ)": 8.3}}, {"state": "the adsorbed complex", "is": "a minimum off the path, the lowest that was found with the gas whole, which may lie at another site", "energy_eV": -0.47, "lengths_Å": {"Cl113–H114": 1.34, "H114–O97": 1.61, "Cl113–H109": 2.3}, "stiff_vibrations_per_cm": [2141, 3640], "bonded_neighbours_Å": {"O97": "H101 0.97, Si73 1.65", "H109": "O105 0.97", "Cl113": "H114 1.34", "H114": "Cl113 1.34"}, "bader_charges_e": {"O97": -1.49, "H109": 0.67, "Cl113": -0.46, "H114": 0.45, "sum over the atoms from the gas": -0.01}, "gap_eV": {"r²SCAN+rVV10": 5.16, "HSE06-D3(BJ)": 6.57}, "dipole_e_Å": -0.11}, {"state": "the path's start", "is": "a minimum", "energy_eV": -0.92, "lengths_Å": {"Ti81–Cl113": 2.36, "O105–H114": 0.97, "Cl113–H114": 2.36, "Ti81–O105": 2.13}, "stiff_vibrations_per_cm": [1606, 3070, 3704], "bonded_neighbours_Å": {"Ti81": "O78 1.78, O85 1.79, O57 1.86, O105 2.13, Cl113 2.36", "O105": "H114 0.97, H109 1.00, Ti81 2.13", "Cl113": "Ti81 2.36", "H114": "O105 0.97"}, "bader_charges_e": {"Ti81": 2.3, "O105": -1.36, "Cl113": -0.67, "H114": 0.69, "sum over the atoms from the gas": 0.02}, "gap_eV": {"r²SCAN+rVV10": 4.17, "HSE06-D3(BJ)": 5.33}, "dipole_e_Å": -0.03}, {"state": "the saddle", "is": "a saddle", "energy_eV": -0.63, "lengths_Å": {"Ti81–Cl113": 2.26, "O105–H114": 0.97, "Cl113–H114": 2.22, "Ti81–O105": 3.18}, "angles_deg": {"H114–Cl113–Ti81": 88, "O105–Ti81–Cl113": 63, "Cl113–H114–O105": 131, "Ti81–O105–H114": 77}, "stiff_vibrations_per_cm": [1648, 3563, 3710], "bonded_neighbours_Å": {"Ti81": "O85 1.77, O78 1.80, O57 1.81, Cl113 2.26", "O105": "H114 0.97, H109 0.97", "Cl113": "Ti81 2.26", "H114": "O105 0.97"}, "bader_charges_e": {"Ti81": 2.26, "O105": -1.32, "Cl113": -0.61, "H114": 0.63}, "gap_eV": {"r²SCAN+rVV10": 4.3, "HSE06-D3(BJ)": 5.57}, "dipole_e_Å": -0.18}, {"state": "the path's end", "is": "a minimum", "energy_eV": -0.88, "lengths_Å": {"Ti81–Cl113": 2.22, "O105–H114": 0.96, "Cl113–H114": 3.11, "Ti81–O105": 4.58}, "stiff_vibrations_per_cm": [1658, 3613, 3830], "bonded_neighbours_Å": {"Ti81": "O85 1.78, O57 1.79, O78 1.79, Cl113 2.22", "O105": "H114 0.96, H109 0.97", "Cl113": "Ti81 2.22", "H114": "O105 0.96"}, "bader_charges_e": {"Ti81": 2.24, "O105": -1.28, "Cl113": -0.59, "H114": 0.65}, "gap_eV": {"r²SCAN+rVV10": 4.53, "HSE06-D3(BJ)": 5.88}, "dipole_e_Å": -0.01}, {"state": "the surface after the step", "is": "a minimum", "lengths_Å": {"Ti81–Cl113": 2.22}, "bonded_neighbours_Å": {"Ti81": "O57 1.79, O85 1.79, O78 1.79, Cl113 2.22", "Cl113": "Ti81 2.22"}, "bader_charges_e": {"Ti81": 2.24, "Cl113": -0.59}, "gap_eV": {"r²SCAN+rVV10": 4.61, "HSE06-D3(BJ)": 5.95}, "band_edges_from_the_vacuum_eV": {"r²SCAN+rVV10": {"highest_filled": -8.3, "lowest_empty": -3.7}, "HSE06-D3(BJ)": {"highest_filled": -9.14, "lowest_empty": -3.2}}, "dipole_e_Å": -0.19}, {"state": "the leaving gas", "is": "a molecule of H₂O", "lengths_Å": {"O105–H114": 0.96}, "stiff_vibrations_per_cm": [1632, 3775, 3878], "bonded_neighbours_Å": {"O105": "H109 0.96, H114 0.96", "H114": "O105 0.96"}, "bader_charges_e": {"O105": -1.22, "H114": 0.61}, "homo_lumo_gap_eV": {"r²SCAN+rVV10": 7.2, "HSE06-D3(BJ)": 7.96}}]}, "structures": {"about": "Positions in Å of the reacting groups and the atoms that hold them, with the vacuum along +z. The minima and saddles are r²SCAN+rVV10's. The slab is periodic in its plane, so two bonded atoms may be printed a cell apart.", "the path's start": "O57 5.20 11.07 11.78; O78 3.53 13.15 12.45; Ti81 4.95 12.31 13.14; O85 6.40 13.33 12.87; O105 4.48 10.55 14.25; H109 4.76 9.61 14.06; Cl113 4.55 13.09 15.33; H114 4.54 10.74 15.19", "the saddle": "O57 5.24 10.96 11.90; O78 3.52 13.09 12.51; Ti81 5.04 12.31 13.09; O85 6.36 13.44 12.79; O105 3.40 10.09 14.68; H109 3.84 9.26 14.41; Cl113 5.34 12.21 15.33; H114 3.96 10.47 15.37", "the path's end": "O57 5.21 11.02 11.72; O78 3.53 13.18 12.47; Ti81 5.02 12.31 12.96; O85 6.40 13.44 12.86; O105 2.54 9.22 15.25; H109 3.33 8.91 14.77; Cl113 4.93 11.49 15.02; H114 2.88 9.44 16.13"}, "notes_on_the_results": {"doubts": ["At the path's start Cl113–H114 parted already. No saddle was located for that, and one may lie higher."]}, "run_times": ["search for the step's paths with the learned potential PET-MAD and D3(BJ) (114 atoms): 3,404 s on 16 vCPUs (AMD EPYC).", "starts for a second search with the learned potential PET-MAD and D3(BJ) (114 atoms): 307 s on 8 vCPUs (AMD EPYC).", "searches for saddles and their ends with a learned potential, and not DFT (114 atoms): 47 s on one shared H100.", "single points on a second search's paths with the learned potential PET-MAD and D3(BJ) (114 atoms): 219 s on 4 vCPUs (AMD EPYC).", "search for the lowest product with the learned potential PET-MAD and D3(BJ) (114 atoms): 303 s on 16 vCPUs (AMD EPYC).", "first guesses at the step's saddles with the learned potential PET-MAD and D3(BJ) (114 atoms): 411 s on 16 vCPUs (AMD EPYC).", "relaxations with a learned potential, and not DFT (111 atoms): 25 s on one shared H100.", "checks of the proposed structures with the learned potential PET-MAD and D3(BJ) (114 atoms): 58 s on 8 vCPUs (AMD EPYC).", "search for adsorbed complexes with the learned potential PET-MAD and D3(BJ), 2 runs (114 atoms): 519 to 522 s each on 16 vCPUs (Intel Xeon).", "single points of a molecule or a capped cluster in HSE06-D3(BJ), ωB97M-V, r²SCAN+rVV10, in a triple-zeta basis, in PySCF, 8 runs (2 to 11 atoms): 6 to 77 s each on 8 vCPUs (AMD EPYC, Intel Xeon).", "CCSD(T) of a molecule or a capped cluster in a triple-zeta basis, with MP2 in a quadruple-zeta one, in PySCF, 4 runs (2 to 9 atoms): 7 to 94 s each on 8 vCPUs (AMD EPYC).", "CCSD(T) of a molecule or a capped cluster in a triple-zeta basis, with MP2 in a quadruple-zeta one, in PySCF, 4 runs (11 atoms): 189 to 218 s each on 16 vCPUs (AMD EPYC, Intel Xeon)."]}